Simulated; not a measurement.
{"title": "The residual resistivity of NiAl (CsCl type) with P on sites of Al, 6.1 for each 100 of all its sites, which is 12% of its Al sites", "composition, at.%": {"Ni": 50.0, "Al": 43.9, "P": 6.1}, "the perfect crystal": "NiAl (CsCl type), Pm-3m (221)", "series": ["The residual resistivity of NiAl (CsCl type) with P on sites of Al", "The residual resistivity of NiAl (CsCl type) with defects, about 6 for each 100 of all the crystal's sites", "The residual resistivity of aluminides with P on sites of Al, about 6 for each 100 of all the crystal's sites"], "method": "The Kubo–Greenwood formula, summed by our own script on the levels and velocities of plane-wave PAW DFT in VASP 6.6.1, in r²SCAN, PBEsol and LDA, all on structures that PBEsol relaxed at 400 eV on 2×2×2 k-points. Each method has one self-consistent run on each cell, on 8 other inequivalent k-points, at 400 eV, with a Gaussian smearing of 0.1 eV and the PBE PAW datasets Al, P and Ni. These cells have no spin, since PBEsol, begun with parallel moments, had kept none over 0.15 μB by the end of its relaxation, though its iterations can lose weak ones. A periodic cell conducts perfectly by itself, so each one's conductivity, as a mean over directions, was summed with an added scattering rate η of 0.1 to 0.5 eV (a Lorentzian's half width), and fitted to 1/(ρ + aη) + cη. The result is the cells' mean ρ, and the extrapolation is our own. The atoms are at rest, so it leaves out phonons, as well as grain boundaries, surfaces, spin–orbit coupling and localisation beyond the cell.", "structures found by": "Three supercells of different shapes each had 106 Ni and 106 Al sites. In each, 13 random Al atoms were replaced by P. Each cell was shaken and relaxed on the learned potential PET-MAD, and PBEsol then relaxed its atoms and its cell. The disorder is frozen in, and wasn't annealed. We didn't calculate whether the crystal would hold so much, or would hold it in this form, so a real film may instead have other defects, clusters or a second phase.", "our tests": "We compared about 680 of our results with about 3 defects for each 100 sites, in PBEsol, with the dilute limit by another method and program, which they needn't match exactly. In hosts with ample carriers, about 530 defects with no spin gave a median of 0.99 times that limit, with four fifths between 0.78 and 1.22 times, and all between 0.3 and 2.5. Another 70 weak scatterers, whose limit is under 5 µΩ·cm, gave 0.8 to 2.3 times, and 34 that were run with spin 0.2 to 1.9. In semimetals and other hosts with few carriers, 46 gave 0.1 to 3.3 times. That leaves out the cases that we call unresolved and ten whose guests lay in another place, and no larger amount was compared. The functionals share these errors, so their spread is no bound on them.", "lab check": "This method narrowly passed its lab check on crystals. r²SCAN (or PBEsol, for three with moments) was off by a factor of 1.32 on average, where our limit for passing is 1.35, against the measured residual resistivities of 21 crystals with 2 to 26% of vacancies or solutes. It gave 0.6 to 1.3 times the measured value, but 3.5 times for one nitride whose perfect crystal is unstable. It put in the right order all ten pairs that differ only in amount, and whose measured values differ by over 20%. None had interstitials or exchanged atoms, and none was of NiAl, TiN, Ru, Mo, Rh or Ir.", "results": {"r²SCAN": {"the residual resistivity, in µΩ·cm": 22.7, "the same from each cell alone, µΩ·cm": [24.4, 17.8, 25.9], "the same from η of 0.2 to 0.6 eV, µΩ·cm": 23.8, "the same for the perfect crystal, which should give zero, µΩ·cm": 0.3, "states at the Fermi level, per eV and atom": 0.34, "the perfect crystal's states there": 0.38}, "PBEsol": {"the residual resistivity, in µΩ·cm": 22.6, "the same from each cell alone, µΩ·cm": [24.6, 17.6, 25.5], "the same from η of 0.2 to 0.6 eV, µΩ·cm": 23.7, "the same for the perfect crystal, which should give zero, µΩ·cm": 0.3, "states at the Fermi level, per eV and atom": 0.35, "the perfect crystal's states there": 0.39}, "LDA": {"the residual resistivity, in µΩ·cm": 22.4, "the same from each cell alone, µΩ·cm": [24.8, 17.5, 25.0], "the same from η of 0.2 to 0.6 eV, µΩ·cm": 23.6, "the same for the perfect crystal, which should give zero, µΩ·cm": 0.3, "states at the Fermi level, per eV and atom": 0.35, "the perfect crystal's states there": 0.39}}, "the methods' range, as % of their mean": 1, "the resistivity over the number of defects for each 100 of all the sites, µΩ·cm": {"r²SCAN": 3.7, "PBEsol": 3.7, "LDA": 3.7}, "each element's rough share of the states at the Fermi level within the atoms' spheres, in r²SCAN, %": {"Ni": 89, "Al": 8, "P": 3}, "the relaxed cells, in PBEsol": {"density, g/cm³": 6.15, "the perfect crystal's density, g/cm³": 6.1, "swelling over the perfect crystal with as many sites, % by volume (unsure by 0.5 points or more)": -0.4, "the largest principal strain of any cell against the perfect crystal, at equal volumes, % (unsure by up to 2 points)": 0.5, "rms move of the atoms from their sites, Å": 0.13, "shortest and typical distance from an atom of the first element to the nearest of the second, Å": {"P–P": [3.0, 3.71], "P–Al": [2.58, 2.81], "P–Ni": [2.2, 2.29], "Al–Al": [2.7, 2.79], "Al–Ni": [2.37, 2.45], "Ni–Ni": [2.5, 2.71]}}, "the first cell": {"vectors, Å": [[-0.012, -11.428, 5.714], [2.843, -5.696, -11.398], [14.272, 2.87, 2.853]], "atoms, Å": [["Al", 4.28, -9.93, -7.16], ["Al", 4.33, -15.62, -4.25], ["Al", 4.18, -12.83, -4.19], ["Al", 4.27, -12.81, -1.38], ["Al", 4.26, -10.0, -4.29], ["Al", 4.29, -10.02, -1.37], ["Al", 4.37, -10.06, 1.47], ["Al", 4.24, -10.0, 4.28], ["Al", 4.28, -7.1, -7.09], ["Al", 4.3, -7.13, -4.28], ["Al", 4.29, -7.1, -1.47], ["Al", 4.32, -7.14, 4.23], ["Al", 4.28, -4.27, -7.19], ["Al", 4.26, -4.24, -4.27], ["Al", 4.31, -4.25, -1.47], ["Al", 7.06, -10.06, -7.15], ["Al", 4.2, -12.89, 1.44], ["Al", 4.27, -1.44, -1.47], ["Al", 4.37, -1.35, 1.43], ["Al", 7.09, -15.71, -4.33], ["Al", 7.13, -12.86, -1.39], ["Al", 7.12, -9.99, -4.3], ["Al", 7.01, -9.99, -1.37], ["Al", 7.18, -9.88, 1.46], ["Al", 7.08, -10.02, 4.3], ["Al", 7.12, -7.12, -7.15], ["Al", 7.13, -7.23, -4.27], ["Al", 7.13, -7.15, -1.45], ["Al", 7.2, -7.07, 1.35], ["Al", 10.06, -12.85, -4.21], ["Al", 7.12, -4.23, -7.2], ["Al", 7.17, -4.17, -1.45], ["Al", 7.19, -4.29, 1.43], ["Al", 7.03, -4.35, 4.21], ["Al", 7.08, -1.42, -1.33], ["Al", 7.15, -1.4, 1.44], ["Al", 9.93, -7.12, -7.13], ["Al", 7.14, -10.0, 7.11], ["Al", 9.88, -12.94, -1.38], ["Al", 9.94, -9.99, -4.34], ["Al", 9.97, -9.96, 1.48], ["Al", 9.93, -7.15, -4.29], ["Al", 9.96, -7.07, -1.47], ["Al", 9.99, -7.15, 1.42], ["Al", 10.05, -7.07, 4.3], ["Al", 12.82, -12.82, -4.22], ["Al", 9.91, -4.22, -7.08], ["Al", 9.99, -4.19, -4.25], ["Al", 9.99, -4.31, -1.45], ["Al", 9.98, -4.29, 1.43], ["Al", 9.98, -4.27, 4.29], ["Al", 10.05, -1.33, -4.33], ["Al", 9.99, -1.4, 1.51], ["Al", 12.8, -7.13, -7.09], ["Al", 10.0, 1.46, 1.52], ["Al", 12.74, -12.8, -1.41], ["Al", 12.79, -10.01, -4.25], ["Al", 12.9, -9.99, -1.43], ["Al", 12.82, -9.99, 1.42], ["Al", 12.92, -9.98, 4.31], ["Al", 12.78, -7.15, -4.27], ["Al", 12.82, -7.13, -1.43], ["Al", 12.8, -7.16, 1.43], ["Al", 12.79, -7.12, 4.28], ["Al", 12.86, -7.18, 7.08], ["Al", 12.83, -4.26, -7.09], ["Al", 12.83, -4.23, -4.27], ["Al", 12.82, -4.27, -1.43], ["Al", 12.84, -4.3, 1.43], ["Al", 12.83, -4.3, 4.3], ["Al", 15.62, -10.01, -4.25], ["Al", 12.83, -1.36, -4.28], ["Al", 12.9, -1.4, -1.4], ["Al", 12.83, -1.38, 1.45], ["Al", 12.86, -1.45, 4.32], ["Al", 12.86, 1.45, 1.45], ["Al", 15.61, -4.34, -7.1], ["Al", 15.68, -9.89, -1.41], ["Al", 15.69, -9.97, 1.43], ["Al", 1.42, -12.93, 1.42], ["Al", 15.72, -7.12, -4.29], ["Al", 15.71, -7.11, -1.45], ["Al", 1.43, -9.96, -1.48], ["Al", 1.41, -10.07, 4.4], ["Al", 15.69, -4.26, -4.3], ["Al", 15.69, -4.27, -1.43], ["Al", 1.47, -7.12, -1.39], ["Al", 1.35, -7.11, 1.34], ["Al", 15.69, -1.43, -4.22], ["Al", 1.41, -4.29, -4.27], ["Al", 1.46, -4.34, -1.35], ["Al", 1.43, -4.41, 1.44], ["Al", 1.4, -1.41, -1.48], ["P", 4.16, -7.48, 1.63], ["P", 4.23, -4.04, 1.33], ["P", 7.09, -12.81, -4.28], ["P", 7.2, -7.18, 4.38], ["P", 7.03, -4.46, -4.37], ["P", 7.42, -12.48, 1.67], ["P", 9.94, -9.99, -1.46], ["P", 9.99, -9.85, 4.34], ["P", 10.09, -1.47, -1.32], ["P", 15.7, -12.84, -1.4], ["P", 1.39, -10.01, 1.41], ["P", 4.19, -12.93, -7.07], ["P", 4.24, -7.1, -9.97], ["Ni", 2.91, -11.55, -8.45], ["Ni", 2.84, -5.72, -11.23], ["Ni", 2.8, -14.28, -5.66], ["Ni", 2.73, -14.35, -2.9], ["Ni", 2.91, -11.49, -5.79], ["Ni", 2.85, -11.38, -2.8], ["Ni", 2.76, -11.32, 0.08], ["Ni", 2.77, -11.34, 2.78], ["Ni", 2.96, -8.46, -8.64], ["Ni", 2.86, -8.54, -5.72], ["Ni", 2.87, -8.54, -2.86], ["Ni", 2.87, -8.59, 0.11], ["Ni", 2.65, -8.64, 2.86], ["Ni", 2.83, -5.69, -8.65], ["Ni", 2.85, -5.71, -5.69], ["Ni", 2.87, -5.69, -2.88], ["Ni", 3.26, -5.82, 0.41], ["Ni", 2.67, -5.97, 3.0], ["Ni", 2.87, -2.88, -5.73], ["Ni", 2.79, -2.9, -2.8], ["Ni", 2.82, -2.8, 0.05], ["Ni", 2.77, -0.13, 0.09], ["Ni", 5.66, -14.11, -5.71], ["Ni", 5.79, -14.15, -2.92], ["Ni", 5.67, -11.53, -5.73], ["Ni", 5.74, -11.46, -2.93], ["Ni", 5.9, -11.59, 0.24], ["Ni", 5.72, -11.5, 2.85], ["Ni", 5.66, -8.47, -8.7], ["Ni", 5.71, -8.58, -5.71], ["Ni", 5.67, -8.62, -2.83], ["Ni", 5.59, -8.42, 0.11], ["Ni", 5.89, -8.35, 2.89], ["Ni", 5.7, -8.48, 5.68], ["Ni", 5.64, -5.78, -8.64], ["Ni", 5.72, -5.66, -5.71], ["Ni", 5.78, -5.62, -2.89], ["Ni", 5.79, -5.62, -0.12], ["Ni", 5.23, -5.69, 2.38], ["Ni", 5.66, -2.89, -5.77], ["Ni", 6.15, -2.72, -3.26], ["Ni", 5.68, -2.89, 0.1], ["Ni", 5.61, -2.97, 2.79], ["Ni", 5.68, 0.02, -0.05], ["Ni", 8.46, -14.19, -3.02], ["Ni", 8.53, -11.56, -5.59], ["Ni", 8.53, -11.42, -2.82], ["Ni", 8.56, -11.34, -0.07], ["Ni", 8.77, -11.36, 3.12], ["Ni", 8.51, -8.6, -5.78], ["Ni", 8.59, -8.67, -2.77], ["Ni", 8.64, -8.64, -0.12], ["Ni", 8.54, -8.51, 2.99], ["Ni", 8.58, -8.55, 5.65], ["Ni", 8.57, -5.63, -8.54], ["Ni", 8.48, -5.62, -5.65], ["Ni", 8.47, -5.63, -2.96], ["Ni", 8.56, -5.68, -0.04], ["Ni", 8.54, -5.77, 2.92], ["Ni", 8.2, -2.77, -5.27], ["Ni", 8.71, -2.6, -2.71], ["Ni", 8.65, -2.76, -0.04], ["Ni", 8.56, -2.87, 2.86], ["Ni", 8.7, 0.02, -0.06], ["Ni", 11.35, -14.29, -2.77], ["Ni", 11.33, -11.45, -5.77], ["Ni", 11.28, -11.33, -2.76], ["Ni", 11.25, -11.3, -0.12], ["Ni", 11.34, -11.38, 3.03], ["Ni", 11.33, -8.58, -5.72], ["Ni", 11.32, -8.63, -2.8], ["Ni", 11.35, -8.63, -0.08], ["Ni", 11.36, -8.63, 2.95], ["Ni", 11.36, -8.63, 5.7], ["Ni", 11.37, -5.66, -8.5], ["Ni", 11.36, -5.67, -5.66], ["Ni", 11.39, -5.7, -2.88], ["Ni", 11.39, -5.72, 0.01], ["Ni", 11.41, -5.69, 2.84], ["Ni", 11.39, -5.7, 5.74], ["Ni", 11.44, -2.83, -5.7], ["Ni", 11.37, -2.72, -2.8], ["Ni", 11.38, -2.8, -0.02], ["Ni", 11.42, -2.86, 2.87], ["Ni", 11.33, 0.06, -0.06], ["Ni", 11.4, -0.02, 2.89], ["Ni", 14.34, -14.18, -2.75], ["Ni", 14.37, -11.51, -2.76], ["Ni", 14.33, -11.47, -0.04], ["Ni", 14.24, -11.4, 2.83], ["Ni", 14.24, -8.56, -5.66], ["Ni", 14.24, -8.52, -2.87], ["Ni", 14.25, -8.53, 0.02], ["Ni", 14.32, -8.49, 2.89], ["Ni", 14.37, -8.46, 5.59], ["Ni", 14.23, -5.74, -5.66], ["Ni", 14.26, -5.69, -2.88], ["Ni", 14.26, -5.68, -0.01], ["Ni", 14.33, -5.79, 2.91], ["Ni", 14.35, -5.74, 5.73], ["Ni", 14.31, -2.74, -5.77], ["Ni", 14.25, -2.85, -2.84], ["Ni", 14.28, -2.85, 0.06], ["Ni", 14.18, -2.85, 2.83], ["Ni", 14.28, -0.01, 0.05], ["Ni", 14.36, 0.05, 2.93]]}, "run_times": ["relaxations with the learned potential PET-MAD, and not DFT, 4 runs (212 atoms): 30 to 66 s each on 4 vCPUs (AMD EPYC, Intel Xeon).", "PBEsol test for moments, in VASP, 4 runs (212 atoms): 1,516 to 1,815 s each on 32 vCPUs (AMD EPYC, Intel Xeon).", "PBEsol relaxation, in VASP, 5 runs (212 atoms): 535 to 4,758 s each on 32 vCPUs (AMD EPYC, Intel Xeon).", "r²SCAN single point with optical matrix elements, in VASP, 6 runs (212 atoms): 1,743 to 4,125 s each on 32 vCPUs (AMD EPYC, Intel Xeon).", "PBEsol single point with optical matrix elements, in VASP, 6 runs (212 atoms): 1,218 to 2,445 s each on 32 vCPUs (AMD EPYC, Intel Xeon).", "LDA single point with optical matrix elements, in VASP, 6 runs (212 atoms): 1,559 to 3,003 s each on 32 vCPUs (AMD EPYC, Intel Xeon)."]}